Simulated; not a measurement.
{"material": "amorphous Nd₀.₆Sc₀.₄O₁.₅ on GaN", "family": "amorphous insulators on GaN and silicon carbide", "design": {"channel": "GaN", "host": "Nd", "guest": "Sc", "share": 0.4, "nitrogen": 0}, "what": "one periodic stack of amorphous Nd₀.₆Sc₀.₄O₁.₅ and GaN(0001), with two interfaces", "formula": "Ga120Nd24Sc16H18N120O69", "method": "Quenched from the melt with the learned potential PET-MAD, and partly relaxed in r²SCAN (our DFT code) with the channel's inner planes held. The barriers use this stack's line-up, HSE06 edges for the channel, and dielectric-dependent PBE0 edges for the vibrating glass. The channel is two mirrored halves, whose backs are capped with hydrogen and face each other across a gap.", "check_against_measurements": {"summary": "Barriers for holes were compared with 18 photoemission values from three groups, mostly of simple oxides on GaN. A change of insulator within one group's values was 0.63 eV off, against 1.03 eV for predicting no change, but among the metal oxides alone it was hardly better than predicting no change. Barriers for electrons failed the same check (1.6 eV off, no better than no change), and oxynitrides, the interface's own dipole and the other properties are unchecked.", "properties": {"barrier for holes": {"bar": "missed, with an error in a change of 0.63 eV, where 0.5 was allowed and predicting no change gives 1.03", "least_change_taken_as_resolved": "0.65 eV"}}, "failed": {"barrier for electrons": "an error in a change of 1.63 eV, against a bar of 0.50 and 1.60 for predicting no change"}}, "known_limit": "Against 12 measured cases on GaN and SiC, ten of this method's conduction edges were within about 0.8 eV, as often high as low. MgO's was about 3 eV too low, and that of an oxide of Al and Ti 1.5 eV too high. So a change in the barrier for electrons between insulators was no better than predicting none. Where our DFT code holds a lanthanide's 4f shell in the core, it uses pslibrary's PAW files with an added f projector. That projector was set by agreement with VASP, so a repeat in VASP isn't wholly independent.", "caveats": ["The learned potential treated Nd as La. DFT has Nd with its 4f shell in the core, so the edges leave out any 4f levels.", "By our own rule, a cell is partly crystallised if its cations' strongest Bragg peak is over half a perfect crystal's. Glassy ones have 0.15 to 0.4 of it, and some lie between.", "The hybrid's gaps of these glasses can miss those of real films by about 2 eV either way. Silica's is 9.9 eV against a measured 8.9 (Afanas'ev and Stesmans, 2000), and MgO's barriers on GaN are 2.3 eV for holes and 0.1 for electrons, against a measured 1.2 and 2.8 (Supardan and colleagues, 2019)."], "quench_ps": 13.8, "partly_crystallised": false, "strongest_bragg_peak_of_the_cations": 0.278, "barriers_ev": {"electrons": 1.905, "holes": 0.247}, "r2scan_gap_at_one_k_point_ev": 1.925, "largest_force_left_ev_angstrom": 0.131, "structure_from_learned_potential": {"lattice_angstrom": [[9.567, 5.524, 0.0], [-9.567, 5.524, 0.0], [0.0, 0.0, 46.75]], "sites_fractional": [["Ga", 0.9973, 0.4972, 0.586], ["Ga", 0.1617, 0.8227, 0.6038], ["Ga", 0.997, 0.9921, 0.6022], ["Ga", 0.1678, 0.3301, 0.5989], ["Ga", 0.3322, 0.6573, 0.601], ["Ga", 0.3285, 0.1579, 0.6024], ["Ga", 0.5018, 0.493, 0.6009], ["Ga", 0.6667, 0.8312, 0.5929], ["Ga", 0.4995, 0.9965, 0.6013], ["Ga", 0.6667, 0.3299, 0.5981], ["Ga", 0.8328, 0.6632, 0.5995], ["Ga", 0.833, 0.1686, 0.6025], ["N", 0.1696, 0.6634, 0.5856], ["N", 0.3292, 0.9895, 0.5882], ["N", 0.1622, 0.1598, 0.5871], ["N", 0.3369, 0.4958, 0.5861], ["N", 0.4965, 0.8275, 0.587], ["N", 0.4964, 0.3252, 0.5866], ["N", 0.6649, 0.663, 0.5859], ["N", 0.8332, 0.0014, 0.5872], ["N", 0.6659, 0.1612, 0.5862], ["N", 0.8301, 0.4981, 0.5836], ["N", 0.0007, 0.8291, 0.5869], ["N", 0.9986, 0.3285, 0.5851], ["Ga", 0.1715, 0.6715, 0.5434], ["Ga", 0.3326, 0.999, 0.5459], ["Ga", 0.1667, 0.165, 0.5452], ["Ga", 0.3343, 0.4997, 0.5446], ["Ga", 0.4983, 0.8333, 0.5442], ["Ga", 0.4981, 0.3315, 0.5449], ["Ga", 0.6659, 0.6645, 0.5437], ["Ga", 0.8357, 0.0021, 0.5445], ["Ga", 0.6666, 0.1654, 0.5448], ["Ga", 0.8293, 0.4999, 0.5421], ["Ga", 0.0012, 0.8335, 0.5453], ["Ga", 0.9999, 0.3284, 0.5429], ["N", 0.0, 0.5, 0.5309], ["N", 0.1667, 0.8333, 0.5309], ["N", 0.0, 0.0, 0.5309], ["N", 0.1667, 0.3333, 0.5309], ["N", 0.3333, 0.6667, 0.5309], ["N", 0.3333, 0.1667, 0.5309], ["N", 0.5, 0.5, 0.5309], ["N", 0.6667, 0.8333, 0.5309], ["N", 0.5, 0.0, 0.5309], ["N", 0.6667, 0.3333, 0.5309], ["N", 0.8333, 0.6667, 0.5309], ["N", 0.8333, 0.1667, 0.5309], ["Ga", 0.0, 0.5, 0.489], ["Ga", 0.1667, 0.8333, 0.489], ["Ga", 0.0, 0.0, 0.489], ["Ga", 0.1667, 0.3333, 0.489], ["Ga", 0.3333, 0.6667, 0.489], ["Ga", 0.3333, 0.1667, 0.489], ["Ga", 0.5, 0.5, 0.489], ["Ga", 0.6667, 0.8333, 0.489], ["Ga", 0.5, 0.0, 0.489], ["Ga", 0.6667, 0.3333, 0.489], ["Ga", 0.8333, 0.6667, 0.489], ["Ga", 0.8333, 0.1667, 0.489], ["N", 0.1667, 0.6667, 0.4754], ["N", 0.3333, 1.0, 0.4754], ["N", 0.1667, 0.1667, 0.4754], ["N", 0.3333, 0.5, 0.4754], ["N", 0.5, 0.8333, 0.4754], ["N", 0.5, 0.3333, 0.4754], ["N", 0.6667, 0.6667, 0.4754], ["N", 0.8333, 1.0, 0.4754], ["N", 0.6667, 0.1667, 0.4754], ["N", 0.8333, 0.5, 0.4754], ["N", 0.0, 0.8333, 0.4754], ["N", 1.0, 0.3333, 0.4754], ["Ga", 0.1667, 0.6667, 0.4335], ["Ga", 0.3333, 1.0, 0.4335], ["Ga", 0.1667, 0.1667, 0.4335], ["Ga", 0.3333, 0.5, 0.4335], ["Ga", 0.5, 0.8333, 0.4335], ["Ga", 0.5, 0.3333, 0.4335], ["Ga", 0.6667, 0.6667, 0.4335], ["Ga", 0.8333, 1.0, 0.4335], ["Ga", 0.6667, 0.1667, 0.4335], ["Ga", 0.8333, 0.5, 0.4335], ["Ga", 0.0, 0.8333, 0.4335], ["Ga", 1.0, 0.3333, 0.4335], ["N", 0.0, 0.5, 0.4198], ["N", 0.1667, 0.8333, 0.4198], ["N", 0.0, 0.0, 0.4198], ["N", 0.1667, 0.3333, 0.4198], ["N", 0.3333, 0.6667, 0.4198], ["N", 0.3333, 0.1667, 0.4198], ["N", 0.5, 0.5, 0.4198], ["N", 0.6667, 0.8333, 0.4198], ["N", 0.5, 0.0, 0.4198], ["N", 0.6667, 0.3333, 0.4198], ["N", 0.8333, 0.6667, 0.4198], ["N", 0.8333, 0.1667, 0.4198], ["Ga", 0.0, 0.5, 0.3779], ["Ga", 0.1667, 0.8333, 0.3779], ["Ga", 0.0, 0.0, 0.3779], ["Ga", 0.1667, 0.3333, 0.3779], ["Ga", 0.3333, 0.6667, 0.3779], ["Ga", 0.3333, 0.1667, 0.3779], ["Ga", 0.5, 0.5, 0.3779], ["Ga", 0.6667, 0.8333, 0.3779], ["Ga", 0.5, 0.0, 0.3779], ["Ga", 0.6667, 0.3333, 0.3779], ["Ga", 0.8333, 0.6667, 0.3779], ["Ga", 0.8333, 0.1667, 0.3779], ["N", 0.1667, 0.6667, 0.3642], ["N", 0.3333, 1.0, 0.3642], ["N", 0.1667, 0.1667, 0.3642], ["N", 0.3333, 0.5, 0.3642], ["N", 0.5, 0.8333, 0.3642], ["N", 0.5, 0.3333, 0.3642], ["N", 0.6667, 0.6667, 0.3642], ["N", 0.8333, 1.0, 0.3642], ["N", 0.6667, 0.1667, 0.3642], ["N", 0.8333, 0.5, 0.3642], ["N", 0.0, 0.8333, 0.3642], ["N", 1.0, 0.3333, 0.3642], ["H", 0.3333, 1.0, 0.3424], ["H", 0.1667, 0.1667, 0.3424], ["H", 0.3333, 0.5, 0.3424], ["H", 0.5, 0.8333, 0.3424], ["H", 0.6667, 0.6667, 0.3424], ["H", 0.6667, 0.1667, 0.3424], ["H", 0.8333, 0.5, 0.3424], ["H", 0.0, 0.8333, 0.3424], ["H", 1.0, 0.3333, 0.3424], ["Ga", 0.0021, 0.5004, 0.9993], ["Ga", 0.164, 0.8329, 0.9992], ["Ga", 0.0008, 0.0009, 0.0011], ["Ga", 0.1671, 0.3336, 0.9998], ["Ga", 0.3347, 0.6662, 0.9985], ["Ga", 0.3344, 0.1699, 0.9993], ["Ga", 0.5022, 0.4995, 0.9994], ["Ga", 0.6707, 0.8351, 0.9993], ["Ga", 0.4992, 0.0002, 0.0088], ["Ga", 0.6691, 0.3361, 0.0006], ["Ga", 0.8341, 0.6669, 0.0011], ["Ga", 0.8354, 0.1668, 0.9986], ["N", 0.1688, 0.6681, 0.0129], ["N", 0.3314, 0.0007, 0.0134], ["N", 0.1686, 0.1683, 0.014], ["N", 0.3351, 0.5005, 0.013], ["N", 0.5014, 0.8331, 0.0135], ["N", 0.5012, 0.3334, 0.014], ["N", 0.6666, 0.6673, 0.0137], ["N", 0.8338, 0.0017, 0.0137], ["N", 0.6684, 0.1674, 0.0137], ["N", 0.8365, 0.501, 0.014], ["N", 0.0003, 0.8336, 0.0144], ["N", 0.9998, 0.3331, 0.0133], ["Ga", 0.1669, 0.6666, 0.0549], ["Ga", 0.3305, 0.0002, 0.0564], ["Ga", 0.1669, 0.1673, 0.0556], ["Ga", 0.3336, 0.4997, 0.055], ["Ga", 0.5001, 0.8306, 0.0563], ["Ga", 0.5, 0.3337, 0.0555], ["Ga", 0.6666, 0.6664, 0.0555], ["Ga", 0.8335, 0.0004, 0.0554], ["Ga", 0.6696, 0.1692, 0.0564], ["Ga", 0.8345, 0.5007, 0.0557], ["Ga", 0.9999, 0.8333, 0.0558], ["Ga", 0.0003, 0.3335, 0.0552], ["N", 0.0, 0.5, 0.0692], ["N", 0.1667, 0.8333, 0.0692], ["N", 0.0, 0.0, 0.0692], ["N", 0.1667, 0.3333, 0.0692], ["N", 0.3333, 0.6667, 0.0692], ["N", 0.3333, 0.1667, 0.0692], ["N", 0.5, 0.5, 0.0692], ["N", 0.6667, 0.8333, 0.0692], ["N", 0.5, 0.0, 0.0692], ["N", 0.6667, 0.3333, 0.0692], ["N", 0.8333, 0.6667, 0.0692], ["N", 0.8333, 0.1667, 0.0692], ["Ga", 0.0, 0.5, 0.1111], ["Ga", 0.1667, 0.8333, 0.1111], ["Ga", 0.0, 0.0, 0.1111], ["Ga", 0.1667, 0.3333, 0.1111], ["Ga", 0.3333, 0.6667, 0.1111], ["Ga", 0.3333, 0.1667, 0.1111], ["Ga", 0.5, 0.5, 0.1111], ["Ga", 0.6667, 0.8333, 0.1111], ["Ga", 0.5, 0.0, 0.1111], ["Ga", 0.6667, 0.3333, 0.1111], ["Ga", 0.8333, 0.6667, 0.1111], ["Ga", 0.8333, 0.1667, 0.1111], ["N", 0.1667, 0.6667, 0.1248], ["N", 0.3333, 1.0, 0.1248], ["N", 0.1667, 0.1667, 0.1248], ["N", 0.3333, 0.5, 0.1248], ["N", 0.5, 0.8333, 0.1248], ["N", 0.5, 0.3333, 0.1248], ["N", 0.6667, 0.6667, 0.1248], ["N", 0.8333, 1.0, 0.1248], ["N", 0.6667, 0.1667, 0.1248], ["N", 0.8333, 0.5, 0.1248], ["N", 0.0, 0.8333, 0.1248], ["N", 1.0, 0.3333, 0.1248], ["Ga", 0.1667, 0.6667, 0.1667], ["Ga", 0.3333, 1.0, 0.1667], ["Ga", 0.1667, 0.1667, 0.1667], ["Ga", 0.3333, 0.5, 0.1667], ["Ga", 0.5, 0.8333, 0.1667], ["Ga", 0.5, 0.3333, 0.1667], ["Ga", 0.6667, 0.6667, 0.1667], ["Ga", 0.8333, 1.0, 0.1667], ["Ga", 0.6667, 0.1667, 0.1667], ["Ga", 0.8333, 0.5, 0.1667], ["Ga", 0.0, 0.8333, 0.1667], ["Ga", 1.0, 0.3333, 0.1667], ["N", 0.0, 0.5, 0.1804], ["N", 0.1667, 0.8333, 0.1804], ["N", 0.0, 0.0, 0.1804], ["N", 0.1667, 0.3333, 0.1804], ["N", 0.3333, 0.6667, 0.1804], ["N", 0.3333, 0.1667, 0.1804], ["N", 0.5, 0.5, 0.1804], ["N", 0.6667, 0.8333, 0.1804], ["N", 0.5, 0.0, 0.1804], ["N", 0.6667, 0.3333, 0.1804], ["N", 0.8333, 0.6667, 0.1804], ["N", 0.8333, 0.1667, 0.1804], ["Ga", 0.0, 0.5, 0.2222], ["Ga", 0.1667, 0.8333, 0.2222], ["Ga", 0.0, 0.0, 0.2222], ["Ga", 0.1667, 0.3333, 0.2222], ["Ga", 0.3333, 0.6667, 0.2222], ["Ga", 0.3333, 0.1667, 0.2222], ["Ga", 0.5, 0.5, 0.2222], ["Ga", 0.6667, 0.8333, 0.2222], ["Ga", 0.5, 0.0, 0.2222], ["Ga", 0.6667, 0.3333, 0.2222], ["Ga", 0.8333, 0.6667, 0.2222], ["Ga", 0.8333, 0.1667, 0.2222], ["N", 0.1667, 0.6667, 0.2359], ["N", 0.3333, 1.0, 0.2359], ["N", 0.1667, 0.1667, 0.2359], ["N", 0.3333, 0.5, 0.2359], ["N", 0.5, 0.8333, 0.2359], ["N", 0.5, 0.3333, 0.2359], ["N", 0.6667, 0.6667, 0.2359], ["N", 0.8333, 1.0, 0.2359], ["N", 0.6667, 0.1667, 0.2359], ["N", 0.8333, 0.5, 0.2359], ["N", 0.0, 0.8333, 0.2359], ["N", 1.0, 0.3333, 0.2359], ["H", 0.3333, 1.0, 0.2577], ["H", 0.1667, 0.1667, 0.2577], ["H", 0.3333, 0.5, 0.2577], ["H", 0.5, 0.8333, 0.2577], ["H", 0.6667, 0.6667, 0.2577], ["H", 0.6667, 0.1667, 0.2577], ["H", 0.8333, 0.5, 0.2577], ["H", 0.0, 0.8333, 0.2577], ["H", 1.0, 0.3333, 0.2577], ["O", 0.1559, 0.8364, 0.96], ["O", 0.8606, 0.3579, 0.9077], ["Sc", 0.7709, 0.5536, 0.8216], ["Nd", 0.8881, 0.3767, 0.7192], ["Sc", 0.6118, 0.6892, 0.715], ["Sc", 0.6733, 0.4747, 0.6647], ["O", 0.6788, 0.506, 0.9153], ["O", 0.5301, 0.8131, 0.8038], ["Nd", 0.3451, 0.4947, 0.9277], ["Nd", 0.0738, 0.228, 0.8019], ["Sc", 0.7496, 0.0085, 0.7252], ["O", 0.4258, 0.1158, 0.765], ["O", 0.9998, 0.4942, 0.9594], ["O", 0.1521, 0.4879, 0.908], ["O", 0.5078, 0.4824, 0.6402], ["O", 0.9007, 0.698, 0.7907], ["O", 0.5393, 0.159, 0.9141], ["O", 0.8091, 0.6357, 0.6372], ["O", 0.6124, 0.58, 0.8056], ["Nd", 0.4446, 0.3865, 0.8587], ["Nd", 0.6388, 0.0019, 0.9322], ["O", 0.3541, 0.3206, 0.8109], ["O", 0.893, 0.5192, 0.681], ["Nd", 0.0575, 0.0312, 0.7432], ["Nd", 0.746, 0.2019, 0.7896], ["Nd", 0.4179, 0.8221, 0.6768], ["O", 0.3022, 0.1304, 0.6403], ["O", 0.5145, 0.4993, 0.9596], ["O", 0.6835, 0.3308, 0.7418], ["O", 0.8243, 0.1666, 0.9591], ["O", 0.9774, 0.667, 0.9109], ["O", 0.2191, 0.8337, 0.8012], ["Nd", 0.3218, 0.0277, 0.8899], ["Sc", 0.8346, 0.4911, 0.9373], ["Nd", 0.1964, 0.6993, 0.9288], ["O", 0.3192, 0.639, 0.6401], ["O", 0.115, 0.0088, 0.6958], ["O", 0.4125, 0.6059, 0.6938], ["Nd", 0.9605, 0.7857, 0.671], ["Nd", 0.5145, 0.792, 0.8685], ["O", 0.3439, 0.6723, 0.9594], ["O", 0.6702, 0.838, 0.9601], ["O", 0.119, 0.9968, 0.9109], ["O", 0.9639, 0.9641, 0.6405], ["O", 0.1547, 0.4712, 0.8139], ["Sc", 0.6628, 0.179, 0.6599], ["Sc", 0.1595, 0.1571, 0.9382], ["O", 0.9808, 0.6059, 0.8368], ["O", 0.0644, 0.9936, 0.7967], ["Nd", 0.3057, 0.0879, 0.8109], ["O", 0.0965, 0.2284, 0.8508], ["O", 0.688, 0.4694, 0.8602], ["O", 0.2622, 0.6339, 0.7597], ["Sc", 0.3303, 0.141, 0.6808], ["Sc", 0.5471, 0.1438, 0.7246], ["O", 0.6958, 0.3751, 0.8012], ["Nd", 0.9703, 0.0219, 0.8769], ["O", 0.1256, 0.7571, 0.6412], ["O", 0.3392, 0.1832, 0.96], ["O", 0.9518, 0.362, 0.7662], ["Sc", 0.514, 0.3099, 0.9362], ["Sc", 0.9925, 0.8381, 0.9383], ["Sc", 0.345, 0.4709, 0.6609], ["O", 0.2055, 0.2545, 0.7574], ["Nd", 0.7712, 0.8254, 0.7908], ["O", 0.3841, 0.9929, 0.7007], ["O", 0.702, 0.3451, 0.6362], ["O", 0.6966, 0.0139, 0.8865], ["Sc", 0.0357, 0.8136, 0.8253], ["Sc", 0.6739, 0.6812, 0.9375], ["O", 0.7798, 0.8475, 0.7404], ["O", 0.1591, 0.971, 0.852], ["O", 0.7203, 0.1615, 0.6997], ["O", 0.387, 0.5611, 0.8528], ["Nd", 0.3928, 0.5685, 0.8016], ["O", 0.5498, 0.2664, 0.6845], ["O", 0.159, 0.327, 0.9598], ["O", 0.6759, 0.3421, 0.9616], ["O", 0.6123, 0.0302, 0.7496], ["O", 0.8516, 0.2042, 0.6413], ["O", 0.2812, 0.3032, 0.6878], ["O", 0.0133, 0.0013, 0.9621], ["Nd", 0.0411, 0.501, 0.6506], ["O", 0.7205, 0.6322, 0.6923], ["O", 0.8311, 0.8029, 0.909], ["O", 0.8579, 0.0651, 0.7825], ["O", 0.5367, 0.6893, 0.9083], ["Nd", 0.0545, 0.5804, 0.7898], ["O", 0.1613, 0.3513, 0.6374], ["Sc", 0.9867, 0.3186, 0.9348], ["Nd", 0.3993, 0.8676, 0.7711], ["Nd", 0.6945, 0.2477, 0.8719], ["O", 0.0962, 0.4312, 0.6903], ["O", 0.0246, 0.1875, 0.9119], ["Nd", 0.5382, 0.3836, 0.7695], ["O", 0.8356, 0.6689, 0.9612], ["O", 0.853, 0.7727, 0.847], ["O", 0.3721, 0.8439, 0.8942], ["O", 0.6256, 0.8678, 0.6967], ["O", 0.4934, 0.5529, 0.7477], ["O", 0.4602, 0.1686, 0.8519], ["O", 0.3563, 0.2934, 0.9068], ["Nd", 0.2556, 0.4449, 0.7291], ["Nd", 0.0352, 0.1623, 0.6705], ["O", 0.5282, 0.9971, 0.6403], ["Sc", 0.824, 0.6466, 0.884], ["Nd", 0.0664, 0.4196, 0.8609], ["O", 0.851, 0.2601, 0.836], ["O", 0.9538, 0.1383, 0.7175]]}, "structure_after_r2scan": {"lattice_angstrom": [[9.567, 5.524, 0.0], [-9.567, 5.524, 0.0], [0.0, 0.0, 46.75]], "sites_fractional": [["Ga", 0.9967, 0.4983, 0.5877], ["Ga", 0.1602, 0.824, 0.6047], ["Ga", 0.9966, 0.9946, 0.603], ["Ga", 0.1673, 0.333, 0.6003], ["Ga", 0.3324, 0.6604, 0.6023], ["Ga", 0.3284, 0.1601, 0.6032], ["Ga", 0.5008, 0.4949, 0.6022], ["Ga", 0.6668, 0.8327, 0.5941], ["Ga", 0.5006, 0.9987, 0.6025], ["Ga", 0.6649, 0.3312, 0.5991], ["Ga", 0.832, 0.6653, 0.6001], ["Ga", 0.8325, 0.1718, 0.6041], ["N", 0.1689, 0.6649, 0.5862], ["N", 0.3294, 0.9913, 0.5889], ["N", 0.1622, 0.1629, 0.5877], ["N", 0.3361, 0.4985, 0.5868], ["N", 0.4967, 0.8297, 0.5874], ["N", 0.4956, 0.3276, 0.587], ["N", 0.6638, 0.6641, 0.5861], ["N", 0.8328, 0.0038, 0.5878], ["N", 0.6659, 0.1635, 0.5868], ["N", 0.8297, 0.4992, 0.5843], ["N", 0.0003, 0.8316, 0.5872], ["N", 0.9982, 0.33, 0.5856], ["Ga", 0.1711, 0.6712, 0.544], ["Ga", 0.3327, 0.9992, 0.5465], ["Ga", 0.1666, 0.1656, 0.5458], ["Ga", 0.3343, 0.5, 0.5454], ["Ga", 0.4982, 0.8335, 0.5448], ["Ga", 0.498, 0.3319, 0.5454], ["Ga", 0.6656, 0.6646, 0.5442], ["Ga", 0.8356, 0.0026, 0.5451], ["Ga", 0.6667, 0.1657, 0.5454], ["Ga", 0.8294, 0.4999, 0.5428], ["Ga", 0.0012, 0.834, 0.5457], ["Ga", 0.9998, 0.3289, 0.5436], ["N", 0.0, 0.5, 0.5309], ["N", 0.1667, 0.8333, 0.5309], ["N", 0.0, 0.0, 0.5309], ["N", 0.1667, 0.3333, 0.5309], ["N", 0.3333, 0.6667, 0.5309], ["N", 0.3333, 0.1667, 0.5309], ["N", 0.5, 0.5, 0.5309], ["N", 0.6667, 0.8333, 0.5309], ["N", 0.5, 0.0, 0.5309], ["N", 0.6667, 0.3333, 0.5309], ["N", 0.8333, 0.6667, 0.5309], ["N", 0.8333, 0.1667, 0.5309], ["Ga", 0.0, 0.5, 0.489], ["Ga", 0.1667, 0.8333, 0.489], ["Ga", 0.0, 0.0, 0.489], ["Ga", 0.1667, 0.3333, 0.489], ["Ga", 0.3333, 0.6667, 0.489], ["Ga", 0.3333, 0.1667, 0.489], ["Ga", 0.5, 0.5, 0.489], ["Ga", 0.6667, 0.8333, 0.489], ["Ga", 0.5, 0.0, 0.489], ["Ga", 0.6667, 0.3333, 0.489], ["Ga", 0.8333, 0.6667, 0.489], ["Ga", 0.8333, 0.1667, 0.489], ["N", 0.1667, 0.6667, 0.4754], ["N", 0.3333, 1.0, 0.4754], ["N", 0.1667, 0.1667, 0.4754], ["N", 0.3333, 0.5, 0.4754], ["N", 0.5, 0.8333, 0.4754], ["N", 0.5, 0.3333, 0.4754], ["N", 0.6667, 0.6667, 0.4754], ["N", 0.8333, 1.0, 0.4754], ["N", 0.6667, 0.1667, 0.4754], ["N", 0.8333, 0.5, 0.4754], ["N", 0.0, 0.8333, 0.4754], ["N", 1.0, 0.3333, 0.4754], ["Ga", 0.1667, 0.6667, 0.4335], ["Ga", 0.3333, 1.0, 0.4335], ["Ga", 0.1667, 0.1667, 0.4335], ["Ga", 0.3333, 0.5, 0.4335], ["Ga", 0.5, 0.8333, 0.4335], ["Ga", 0.5, 0.3333, 0.4335], ["Ga", 0.6667, 0.6667, 0.4335], ["Ga", 0.8333, 1.0, 0.4335], ["Ga", 0.6667, 0.1667, 0.4335], ["Ga", 0.8333, 0.5, 0.4335], ["Ga", 0.0, 0.8333, 0.4335], ["Ga", 1.0, 0.3333, 0.4335], ["N", 0.0, 0.5, 0.4198], ["N", 0.1667, 0.8333, 0.4198], ["N", 0.0, 0.0, 0.4198], ["N", 0.1667, 0.3333, 0.4198], ["N", 0.3333, 0.6667, 0.4198], ["N", 0.3333, 0.1667, 0.4198], ["N", 0.5, 0.5, 0.4198], ["N", 0.6667, 0.8333, 0.4198], ["N", 0.5, 0.0, 0.4198], ["N", 0.6667, 0.3333, 0.4198], ["N", 0.8333, 0.6667, 0.4198], ["N", 0.8333, 0.1667, 0.4198], ["Ga", 0.0, 0.5, 0.3779], ["Ga", 0.1667, 0.8333, 0.3779], ["Ga", 0.0, 0.0, 0.3779], ["Ga", 0.1667, 0.3333, 0.3779], ["Ga", 0.3333, 0.6667, 0.3779], ["Ga", 0.3333, 0.1667, 0.3779], ["Ga", 0.5, 0.5, 0.3779], ["Ga", 0.6667, 0.8333, 0.3779], ["Ga", 0.5, 0.0, 0.3779], ["Ga", 0.6667, 0.3333, 0.3779], ["Ga", 0.8333, 0.6667, 0.3779], ["Ga", 0.8333, 0.1667, 0.3779], ["N", 0.1667, 0.6667, 0.3642], ["N", 0.3333, 1.0, 0.3642], ["N", 0.1667, 0.1667, 0.3642], ["N", 0.3333, 0.5, 0.3642], ["N", 0.5, 0.8333, 0.3642], ["N", 0.5, 0.3333, 0.3642], ["N", 0.6667, 0.6667, 0.3642], ["N", 0.8333, 1.0, 0.3642], ["N", 0.6667, 0.1667, 0.3642], ["N", 0.8333, 0.5, 0.3642], ["N", 0.0, 0.8333, 0.3642], ["N", 1.0, 0.3333, 0.3642], ["H", 0.3333, 1.0, 0.3424], ["H", 0.1667, 0.1667, 0.3424], ["H", 0.3333, 0.5, 0.3424], ["H", 0.5, 0.8333, 0.3424], ["H", 0.6667, 0.6667, 0.3424], ["H", 0.6667, 0.1667, 0.3424], ["H", 0.8333, 0.5, 0.3424], ["H", 0.0, 0.8333, 0.3424], ["H", 1.0, 0.3333, 0.3424], ["Ga", 0.0026, 0.5025, 0.9983], ["Ga", 0.1649, 0.8337, 0.9988], ["Ga", 0.0029, 0.0036, 0.0006], ["Ga", 0.1688, 0.3365, 0.9986], ["Ga", 0.3334, 0.6666, 0.9976], ["Ga", 0.336, 0.1732, 0.999], ["Ga", 0.503, 0.5031, 0.9986], ["Ga", 0.6708, 0.8392, 0.9986], ["Ga", 0.4997, 0.0019, 0.008], ["Ga", 0.6698, 0.3391, 0.0002], ["Ga", 0.8351, 0.67, 0.0004], ["Ga", 0.8365, 0.1693, 0.9977], ["N", 0.1687, 0.6689, 0.0129], ["N", 0.3321, 0.0029, 0.0132], ["N", 0.1701, 0.1716, 0.0137], ["N", 0.3356, 0.5023, 0.0128], ["N", 0.5003, 0.8339, 0.0133], ["N", 0.5027, 0.3371, 0.0138], ["N", 0.6677, 0.6711, 0.0133], ["N", 0.8356, 0.0047, 0.0134], ["N", 0.6693, 0.1697, 0.0134], ["N", 0.8377, 0.5038, 0.0137], ["N", 0.0018, 0.836, 0.0142], ["N", 0.0013, 0.3355, 0.0127], ["Ga", 0.1667, 0.6665, 0.0546], ["Ga", 0.3305, 0.0003, 0.0559], ["Ga", 0.1671, 0.1679, 0.0551], ["Ga", 0.3335, 0.4998, 0.0546], ["Ga", 0.4998, 0.8306, 0.0558], ["Ga", 0.5002, 0.3344, 0.0551], ["Ga", 0.6667, 0.6669, 0.0549], ["Ga", 0.8337, 0.0007, 0.0549], ["Ga", 0.6697, 0.1694, 0.0559], ["Ga", 0.8349, 0.5012, 0.0552], ["Ga", 0.9999, 0.8335, 0.0554], ["Ga", 0.0007, 0.334, 0.0546], ["N", 0.0, 0.5, 0.0692], ["N", 0.1667, 0.8333, 0.0692], ["N", 0.0, 0.0, 0.0692], ["N", 0.1667, 0.3333, 0.0692], ["N", 0.3333, 0.6667, 0.0692], ["N", 0.3333, 0.1667, 0.0692], ["N", 0.5, 0.5, 0.0692], ["N", 0.6667, 0.8333, 0.0692], ["N", 0.5, 0.0, 0.0692], ["N", 0.6667, 0.3333, 0.0692], ["N", 0.8333, 0.6667, 0.0692], ["N", 0.8333, 0.1667, 0.0692], ["Ga", 0.0, 0.5, 0.1111], ["Ga", 0.1667, 0.8333, 0.1111], ["Ga", 0.0, 0.0, 0.1111], ["Ga", 0.1667, 0.3333, 0.1111], ["Ga", 0.3333, 0.6667, 0.1111], ["Ga", 0.3333, 0.1667, 0.1111], ["Ga", 0.5, 0.5, 0.1111], ["Ga", 0.6667, 0.8333, 0.1111], ["Ga", 0.5, 0.0, 0.1111], ["Ga", 0.6667, 0.3333, 0.1111], ["Ga", 0.8333, 0.6667, 0.1111], ["Ga", 0.8333, 0.1667, 0.1111], ["N", 0.1667, 0.6667, 0.1248], ["N", 0.3333, 1.0, 0.1248], ["N", 0.1667, 0.1667, 0.1248], ["N", 0.3333, 0.5, 0.1248], ["N", 0.5, 0.8333, 0.1248], ["N", 0.5, 0.3333, 0.1248], ["N", 0.6667, 0.6667, 0.1248], ["N", 0.8333, 1.0, 0.1248], ["N", 0.6667, 0.1667, 0.1248], ["N", 0.8333, 0.5, 0.1248], ["N", 0.0, 0.8333, 0.1248], ["N", 1.0, 0.3333, 0.1248], ["Ga", 0.1667, 0.6667, 0.1667], ["Ga", 0.3333, 1.0, 0.1667], ["Ga", 0.1667, 0.1667, 0.1667], ["Ga", 0.3333, 0.5, 0.1667], ["Ga", 0.5, 0.8333, 0.1667], ["Ga", 0.5, 0.3333, 0.1667], ["Ga", 0.6667, 0.6667, 0.1667], ["Ga", 0.8333, 1.0, 0.1667], ["Ga", 0.6667, 0.1667, 0.1667], ["Ga", 0.8333, 0.5, 0.1667], ["Ga", 0.0, 0.8333, 0.1667], ["Ga", 1.0, 0.3333, 0.1667], ["N", 0.0, 0.5, 0.1804], ["N", 0.1667, 0.8333, 0.1804], ["N", 0.0, 0.0, 0.1804], ["N", 0.1667, 0.3333, 0.1804], ["N", 0.3333, 0.6667, 0.1804], ["N", 0.3333, 0.1667, 0.1804], ["N", 0.5, 0.5, 0.1804], ["N", 0.6667, 0.8333, 0.1804], ["N", 0.5, 0.0, 0.1804], ["N", 0.6667, 0.3333, 0.1804], ["N", 0.8333, 0.6667, 0.1804], ["N", 0.8333, 0.1667, 0.1804], ["Ga", 0.0, 0.5, 0.2222], ["Ga", 0.1667, 0.8333, 0.2222], ["Ga", 0.0, 0.0, 0.2222], ["Ga", 0.1667, 0.3333, 0.2222], ["Ga", 0.3333, 0.6667, 0.2222], ["Ga", 0.3333, 0.1667, 0.2222], ["Ga", 0.5, 0.5, 0.2222], ["Ga", 0.6667, 0.8333, 0.2222], ["Ga", 0.5, 0.0, 0.2222], ["Ga", 0.6667, 0.3333, 0.2222], ["Ga", 0.8333, 0.6667, 0.2222], ["Ga", 0.8333, 0.1667, 0.2222], ["N", 0.1667, 0.6667, 0.2359], ["N", 0.3333, 1.0, 0.2359], ["N", 0.1667, 0.1667, 0.2359], ["N", 0.3333, 0.5, 0.2359], ["N", 0.5, 0.8333, 0.2359], ["N", 0.5, 0.3333, 0.2359], ["N", 0.6667, 0.6667, 0.2359], ["N", 0.8333, 1.0, 0.2359], ["N", 0.6667, 0.1667, 0.2359], ["N", 0.8333, 0.5, 0.2359], ["N", 0.0, 0.8333, 0.2359], ["N", 1.0, 0.3333, 0.2359], ["H", 0.3333, 1.0, 0.2577], ["H", 0.1667, 0.1667, 0.2577], ["H", 0.3333, 0.5, 0.2577], ["H", 0.5, 0.8333, 0.2577], ["H", 0.6667, 0.6667, 0.2577], ["H", 0.6667, 0.1667, 0.2577], ["H", 0.8333, 0.5, 0.2577], ["H", 0.0, 0.8333, 0.2577], ["H", 1.0, 0.3333, 0.2577], ["O", 0.1585, 0.833, 0.9598], ["O", 0.8575, 0.3546, 0.9059], ["Sc", 0.7812, 0.5627, 0.8213], ["Nd", 0.8895, 0.3782, 0.718], ["Sc", 0.6187, 0.6999, 0.7171], ["Sc", 0.676, 0.4835, 0.666], ["O", 0.6799, 0.5146, 0.9152], ["O", 0.5307, 0.821, 0.8128], ["Nd", 0.3521, 0.5052, 0.9262], ["Nd", 0.0679, 0.2402, 0.8013], ["Sc", 0.7541, 0.02, 0.73], ["O", 0.4243, 0.1346, 0.7661], ["O", 0.9993, 0.4971, 0.9585], ["O", 0.1537, 0.4887, 0.907], ["O", 0.5037, 0.4885, 0.6413], ["O", 0.9232, 0.7087, 0.7918], ["O", 0.5435, 0.1634, 0.9135], ["O", 0.8059, 0.6424, 0.6375], ["O", 0.6364, 0.6035, 0.8035], ["Nd", 0.4572, 0.3905, 0.8594], ["Nd", 0.6548, 0.0211, 0.9287], ["O", 0.3737, 0.34, 0.8111], ["O", 0.8863, 0.5186, 0.6812], ["Nd", 0.0597, 0.0583, 0.7428], ["Nd", 0.7625, 0.2354, 0.786], ["Nd", 0.4285, 0.8327, 0.6785], ["O", 0.3014, 0.135, 0.6411], ["O", 0.5146, 0.5088, 0.9592], ["O", 0.6918, 0.3363, 0.7443], ["O", 0.8278, 0.1756, 0.9586], ["O", 0.9773, 0.6688, 0.911], ["O", 0.2324, 0.8537, 0.8038], ["Nd", 0.3308, 0.0327, 0.8882], ["Sc", 0.8347, 0.4911, 0.9358], ["Nd", 0.1928, 0.6967, 0.9274], ["O", 0.3194, 0.6494, 0.6416], ["O", 0.1112, 0.0144, 0.6961], ["O", 0.4202, 0.6172, 0.6952], ["Nd", 0.9575, 0.7923, 0.6711], ["Nd", 0.5114, 0.799, 0.8672], ["O", 0.333, 0.6645, 0.9588], ["O", 0.6687, 0.8501, 0.9597], ["O", 0.1319, 0.0011, 0.9108], ["O", 0.9643, 0.9707, 0.6414], ["O", 0.1669, 0.4802, 0.8148], ["Sc", 0.6589, 0.1845, 0.662], ["Sc", 0.1647, 0.1628, 0.9371], ["O", 0.9969, 0.6139, 0.8377], ["O", 0.0604, 0.0072, 0.7959], ["Nd", 0.3016, 0.1034, 0.8101], ["O", 0.0906, 0.2271, 0.8496], ["O", 0.6961, 0.4777, 0.8602], ["O", 0.2938, 0.6573, 0.765], ["Sc", 0.3307, 0.1473, 0.6817], ["Sc", 0.5447, 0.151, 0.727], ["O", 0.6889, 0.3778, 0.8039], ["Nd", 0.9872, 0.022, 0.8758], ["O", 0.1163, 0.7565, 0.6418], ["O", 0.3446, 0.1905, 0.96], ["O", 0.9717, 0.3943, 0.7643], ["Sc", 0.5162, 0.3152, 0.9352], ["Sc", 0.999, 0.8425, 0.938], ["Sc", 0.3434, 0.4797, 0.6631], ["O", 0.2035, 0.2757, 0.7591], ["Nd", 0.8031, 0.8421, 0.792], ["O", 0.3904, 0.0019, 0.6997], ["O", 0.6898, 0.3448, 0.6371], ["O", 0.6908, 0.0255, 0.8819], ["Sc", 0.0506, 0.8169, 0.8271], ["Sc", 0.6768, 0.6941, 0.937], ["O", 0.7909, 0.8563, 0.7423], ["O", 0.1637, 0.986, 0.8519], ["O", 0.7154, 0.1662, 0.7018], ["O", 0.4011, 0.5632, 0.8541], ["Nd", 0.4082, 0.5769, 0.8038], ["O", 0.548, 0.2773, 0.6866], ["O", 0.1647, 0.3328, 0.9588], ["O", 0.6765, 0.3503, 0.9615], ["O", 0.6126, 0.0447, 0.7534], ["O", 0.8534, 0.2139, 0.6427], ["O", 0.2759, 0.3089, 0.6891], ["O", 0.0216, 0.0064, 0.962], ["Nd", 0.0491, 0.5114, 0.6525], ["O", 0.7287, 0.6491, 0.6923], ["O", 0.839, 0.8137, 0.9091], ["O", 0.8645, 0.0827, 0.7767], ["O", 0.542, 0.7031, 0.9083], ["Nd", 0.0804, 0.5999, 0.7908], ["O", 0.1583, 0.359, 0.6386], ["Sc", 0.9924, 0.3228, 0.933], ["Nd", 0.4217, 0.8829, 0.779], ["Nd", 0.6983, 0.2488, 0.8683], ["O", 0.1129, 0.4636, 0.693], ["O", 0.02, 0.1811, 0.9118], ["Nd", 0.5449, 0.394, 0.7708], ["O", 0.8375, 0.6763, 0.961], ["O", 0.8657, 0.784, 0.8473], ["O", 0.3594, 0.8417, 0.893], ["O", 0.6225, 0.8769, 0.7023], ["O", 0.4962, 0.5573, 0.7485], ["O", 0.4633, 0.1734, 0.8508], ["O", 0.3607, 0.3049, 0.9065], ["Nd", 0.2657, 0.4693, 0.7315], ["Nd", 0.0411, 0.1679, 0.6712], ["O", 0.5325, 0.0003, 0.6414], ["Sc", 0.8251, 0.6538, 0.8843], ["Nd", 0.0694, 0.4194, 0.8598], ["O", 0.8613, 0.2747, 0.8326], ["O", 0.9517, 0.1549, 0.7161]]}, "definitions": "The barrier for holes is the channel's valence edge less the insulator's, and that for electrons is the insulator's conduction edge less the channel's. By our own rule, the glass's valence edge passes over one filled level for every 20 anions, which in oxides usually puts it 0.2 to 0.7 eV under the highest, and with nitrogen can put it further. Its conduction edge passes over up to as many empty levels that are spread over fewer than ten atoms.", "run_times": ["r²SCAN and HSE06 on the channel's crystal in our DFT code (4 atoms): 11 s on 16 vCPUs (Intel Xeon).", "melt, quench and vibrations of the glass with PET-MAD, 6 runs (100 atoms): 854 to 1,808 s each on 4 vCPUs (AMD EPYC, Intel Xeon).", "r²SCAN relaxation of the glass in our DFT code, 6 runs (100 atoms): 264 to 701 s each on 16 vCPUs (AMD EPYC, Intel Xeon).", "levels of the glass in our DFT code, once with HSE06 and twice with dielectric-dependent PBE0, 6 runs (100 atoms): 231 to 474 s each on 16 vCPUs (AMD EPYC, Intel Xeon).", "melt and quench of the insulator on the channel with PET-MAD, 10 runs (277 atoms): 620 to 1,529 s each on 16 vCPUs (AMD EPYC, Intel Xeon).", "r²SCAN relaxation of the stack in our DFT code, 10 runs (367 atoms): 399 to 919 s each on 16 vCPUs (AMD EPYC, Intel Xeon)."]}